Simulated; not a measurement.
{"formula": "YPdScSe3", "space_group": "Cmcm", "property": "orbital make-up of the electronic states", "method": {"name": "r²SCAN, with Löwdin's projections of the states", "program": "our DFT code", "known_error": "In our tests on 61 crystals, our DFT code and VASP agreed within 0.05 eV on a centre and 1 point on a share nine times in ten, but another choice of orbitals often changes a share by 10 to 60% of itself, and typically moves a centre by 0.1 eV, or by 0.3 for an early metal's d and 0.7 for a metal's p."}, "notes": ["Our DFT code projects the states on free atoms' orbitals, made orthogonal by Löwdin's method, and our own script averages over energy, so counts and shares are approximate.", "A shell's centre is the mean energy of the middle 80% of its filled states, over all its element's atoms, and its marks are the means around their 10% and 90% points. Its count includes its share of the bonds, so a formally empty shell has one too.", "The shares of the highest filled and the lowest empty state are means over any states that are degenerate with them. Those within 0.3 eV can differ, since a flatter band nearby can outweigh that state.", "The rest of the states lies in shells that aren't named, such as most elements' outer s, or in no orbital, as between the atoms. Most metals' empty p shells aren't projected on, so their neighbours' counts and shares take in part of that weight.", "The d shells of Y and Sc are wide enough to take in part of the neighbours' states, so their weight in the filled states can be too high.", "These states are calculated without spin–orbit coupling, which would split Se 4p."], "caution": "The crystal's structure or ground state is in some doubt; see the notes after the results.", "values": {"filled_shells": {"Y 4d": {"electrons_per_atom": 1.8, "centre_eV": null, "lower_mark_eV": null, "upper_mark_eV": -1.0}, "Pd 4d": {"electrons_per_atom": 9.3, "centre_eV": -2.78, "lower_mark_eV": -4.8, "upper_mark_eV": -1.0}, "Sc 3d": {"electrons_per_atom": 1.7, "centre_eV": -3.16, "lower_mark_eV": null, "upper_mark_eV": -1.0}, "Se 4p": {"electrons_per_atom": 4.7, "centre_eV": -3.85, "lower_mark_eV": -5.6, "upper_mark_eV": -1.3}}, "shares_within_0.3_eV_of_the_valence_band_top_percent": {"Se 4p": 54, "Pd 4d": 31, "Y 4d": 6, "Sc 3d": 5, "the rest": 3}, "shares_within_0.3_eV_of_the_conduction_band_bottom_percent": {"Sc 3d": 56, "Y 4d": 23, "Pd 4d": 8, "Se 4p": 7, "the rest": 6}, "shares_of_the_highest_filled_state_percent": {"Se 4p": 57, "Pd 4d": 30, "Y 4d": 8, "the rest": 5}, "shares_of_the_lowest_empty_state_percent": {"Sc 3d": 60, "Y 4d": 32, "Pd 4d": 4, "Se 4p": 1, "the rest": 4}}, "structure": {"cell": {"a": 3.865, "b": 13.064, "c": 10.003}, "sites": [["Y", "4c", 0, 0.2356, 0.25], ["Pd", "4c", 0, 0.5293, 0.25], ["Sc", "4a", 0, 0, 0], ["Se", "4c", 0, 0.8983, 0.25], ["Se", "8f", 0, 0.3527, 0.5538]], "relaxed_in": "r²SCAN", "starting_structure": "a calculated one from the Open Quantum Materials Database"}, "ground_state": {"method": "r²SCAN", "program": "our DFT code", "energy_above_hull_meV_per_atom": 106, "magnetic_order": "none"}, "notes_on_the_results": {"notes": ["Part of Y 4d lies far down, among the s bands, which pull its lower mark down to −11.6 eV, and can pull its centre too, which comes out at −4.07 eV, so neither is given as a value.", "Part of Sc 3d lies far down, among the s bands, which pull its lower mark down to −8.4 eV, so that isn't given as a value.", "Energies are from the valence-band top, and states are counted down to −12 eV, or −17 for Y 4d, Sc 3d and Se 4p. A shell may have gaps between its marks, so its centre is a mean and needn't be a level. Weight in a distant band can pull a mark far out, and the centre too.", "The remaining notes are on the crystal's structure and ground state.", "In r²SCAN, a gap as narrow as this crystal's is often half the real one, or less."]}, "run_times": {"this_property": ["Our DFT code, r²SCAN single point with density of states (12 atoms, 192 k-points, 1,350-point k-mesh for the density of states): 25 s on 16 vCPUs (AMD EPYC)."]}}